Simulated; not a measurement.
{"formula": "Sr5Ni2Sb", "space_group": "I4/mcm", "property": "magnetic ground state among collinear orders", "method": {"name": "r²SCAN", "program": "dft", "known_error": "On metals of V to Ni other than oxides and halides in our tests, it told rightly whether a magnet has a net moment or is an antiferromagnet in 82 of 96, made strong magnets' net moments 14% too large on average, and gave moments to 13 of 22 that have no magnetic order. Its competing phases and elements may have used any of our builds. Put on one zero, their energies agreed within 0.13 meV per atom in nine of ten, but about one magnetic run in fifty ended in another state."}, "notes": ["The moments are spins alone, and a site's is that within a sphere whose radius is about 0.4 of its atom's shortest bond.", "A label such as Sr1 counts that element's sites, in the structure's order.", "The values with spin–orbit coupling rest on a further run, with no atom moved and the spins started along c. All the others leave it out."], "caution": "Some of these results are doubtful; see the notes after them.", "structure": {"cell": {"a": 8.203, "c": 15.385}, "sites": [["Sr", "4c", 0, 0, 0], ["Sr", "16l", 0.1734, 0.6734, 0.136], ["Ni", "8h", 0.4011, 0.9011, 0], ["Sb", "4a", 0, 0, 0.25]], "relaxed_in": "r²SCAN", "starting_structure": "a calculated one, made by putting other elements into a structure from the Materials Project or the Crystallography Open Database and relaxing it with the learned potential PET-OMat"}, "values": {"magnetic_order": "ferromagnetic", "kind_of_order_is_decided_in_this_method": false, "net_moment_μB_per_formula_unit": 0.2, "magnetisation_T": 0.009, "site_moments_μB": {"Sr1": -0.03, "Ni": 0.05}, "spin_polarisation_at_fermi_level_percent": -3, "with_spin_orbit": {"net_spin_moment_μB_per_formula_unit": 0.26}, "without_it_on_the_same_k_points": {"net_spin_moment_μB_per_formula_unit": 0.26}, "list_of_orders": [{"order": "parallel spins", "energy_meV_per_magnetic_atom": 0}, {"order": "no moments", "energy_meV_per_magnetic_atom": 7.2}]}, "ground_state": {"method": "r²SCAN", "program": "dft", "energy_above_hull_meV_per_atom": 100}, "notes_on_the_results": {"notes": ["By their coarse meshes of k-points, the list's energies can be several meV off.", "The polarisation is averaged over about 0.1 eV, and is negative since it favours the minority spin.", "The magnetic order is undecided, since no order with opposed spins was tried. The values are for parallel spins. DFT often gives a metal weak moments that the real one lacks, so this one's may not be real.", "This is the lowest state found from two collinear starts. The list's distances and energies, per Ni, are from rougher runs with fewer k-points, on the structure relaxed from parallel spins. With the two compared states relaxed and with the full k-points, the best other state lies 7.4 meV per Ni higher."]}}